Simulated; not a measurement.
{"reaction": "BMe2(NEt2) → BHMe2 + EtN=CHMe", "what": "β-Hydride elimination from NEt2 in (diethylamino)dimethylborane, in the gas", "ligands": {"Me": "methyl", "NEt2": "diethylamido"}, "about": "Each species is calculated as one uncharged molecule in vacuum, in its lowest form found, whatever its form in a real solid, liquid or vapour. Molecules are chosen to fill series, and some have never been made.", "series": ["β-Hydride elimination from NEt2 in MMe2(NEt2), in the gas", "β-Hydride elimination from X in BMe2X, in the gas", "β-Hydride elimination from NEt2 in B(NEt2)Z2, in the gas"], "method": {"program": "The DFT code, in Gaussian basis sets, with all electrons and scalar relativity (X2C).", "structures": "Shapes, conformers and spins were searched with the learned potential OrbMol-v2. The lowest few of each spin were then relaxed in PBE0-D3(BJ), which also gave the harmonic vibrations. That used x2c-TZVPPall on C and H, and the energies' basis on other atoms.", "energies": "Single points on those structures, each with a search for lower electronic states, in x2c-TZVPPall (quadruple zeta from K on) with added diffuse functions, and with no counterpoise correction. Open shells are unrestricted, and so is a singlet where that lowers it. Each species has the spin that is lowest in ωB97M-V, which is the main method. ωB97M(2) is a double hybrid.", "CCSD(T)": "On restricted Hartree–Fock orbitals, in x2c-TZVPPall, plus MP2's change on going to x2c-QZVPPall with added diffuse functions. Hf to Hg instead have cc-pwCVTZ-PP and cc-pwCVQZ-PP, with core potentials. The valence is correlated, with any shells just under it, and the rest is frozen. It isn't extrapolated to a complete basis.", "thermal_terms": "An ideal gas at 1 bar, of rigid rotors with PBE0-D3(BJ)'s unscaled harmonic vibrations. The entropy of modes under about 100 cm⁻¹ is damped by Grimme's formula. Only one conformer counts, so entropies and free energies of floppy molecules are rough. All the methods share these terms, and the spin–orbit shift.", "charges_and_bond_orders": "Intrinsic charges and spin populations come from the DFT code's own form of intrinsic atomic orbitals, and bond orders are Wiberg–Mayer indices in similar orbitals.", "spin_orbit_coupling": "Only degenerate radicals' first-order lowering is counted, from their PBE0 orbitals, or for a free atom from the DFT code's built-in PBE atom."}, "check_against_measurements": "This kind of step is unchecked, as the check had no such case. On 16 measured enthalpies of reductive elimination (of H2, CH4, SiH4 or a halogen, mostly from groups 13 and 14), ωB97M-V is off by a mean of 11 kJ/mol (3.7%), and passes the marks that were set beforehand.", "check_of_the_search": "Of 139 random reactions that were searched again, with 2.5 times the effort and other random starts, 0 of 263 species and 2 of 32 saddles came out over 4 kJ/mol lower. The largest fall in a barrier was 41 kJ/mol (13%). The reaction enthalpies moved by a mean of 0.1 kJ/mol (0.04%). That leaves out 1 whose repeat hadn't ended.", "products_less_reactants": {"enthalpy_at_298_K_kJ_per_mol": {"ωB97M-V": 208.9, "PBE0-D3(BJ)": 215.3, "r²SCAN-D4": 205.8, "ωB97M(2)": 210.6, "CCSD(T)": 209.4}, "agreement": "The 5 values agree on its sign. They span 10 kJ/mol, or 5% of ωB97M-V's.", "its_parts_kJ_per_mol": {"ωB97M-V electronic energy": 229.1, "spin–orbit shift": 0.0, "PBE0-D3(BJ) zero-point energy": -23.5, "heating to 298 K": 3.3}, "PBE0-D3(BJ)_entropy_at_298_K_J_per_mol_K": 193, "ωB97M-V_Gibbs_energy_at_1_bar_kJ_per_mol": {"298 K": 151, "500 K": 111, "700 K": 71}, "D3(BJ)_dispersion's_part_of_PBE0's_value_kJ_per_mol": 17.2}, "barrier": {"path": "One step, in the reactant's spin, in which a hydrogen moves from the ligand's β carbon to the centre, through a four-membered ring. No other mechanism was searched, and one may be faster.", "search": "It's the lowest found in 24 tries with the learned potential OrbMol-v2, refined in PBE0-D3(BJ). It was followed downhill to both sides in PBE0-D3(BJ) too.", "check_against_measurements": "This reaction counts as unchecked, as the check had too few cases like it. A check on 9 measured activation energies (of β-hydride elimination from alkyls of B, Al and Ga, and of the decay of SiH4, Si2H6 and GeH4) missed its marks, as only 5 gave a saddle in PBE0. With ωB97M-V added for such saddles, 9 of the same cases give one, and ωB97M-V is off by a mean of 10 kJ/mol (6.3%), and most on Si2H6, whose saddle lies under its products. Its changes between like molecules are 83% off, and too few are clear for a verdict.", "from_the_separate_reactants_to_the_saddle_without_tunnelling": {"enthalpy_at_298_K_kJ_per_mol": {"ωB97M-V": 230.4, "PBE0-D3(BJ)": 229.6, "r²SCAN-D4": 220.3, "ωB97M(2)": 232.2, "CCSD(T)": 231.9}, "agreement": "The 5 values agree on its sign. They span 12 kJ/mol, or 5% of ωB97M-V's.", "its_parts_kJ_per_mol": {"ωB97M-V electronic energy": 244.7, "spin–orbit shift": 0.0, "PBE0-D3(BJ) zero-point energy": -13.4, "heating to 298 K": -0.9}, "PBE0-D3(BJ)_entropy_at_298_K_J_per_mol_K": -5, "ωB97M-V_Gibbs_energy_at_1_bar_kJ_per_mol": {"298 K": 232, "500 K": 232, "700 K": 231}, "D3(BJ)_dispersion's_part_of_PBE0's_value_kJ_per_mol": -0.6}, "saddle_in_PBE0-D3(BJ)": {"imaginary_wavenumber_cm⁻¹": 273, "breaking": [{"bond": "C–H", "length_Å": 2.034, "order": 0.05}, {"bond": "B–N", "length_Å": 1.864, "order": 0.47}], "forming": [{"bond": "B–H", "length_Å": 1.236, "order": 0.84}], "moving_hydrogen's_intrinsic_charge_e": -0.01, "centre's_intrinsic_charge_e": 0.08, "atoms_Å": "B 0.000 0.000 0.000; C 1.144 0.939 0.579; H 1.138 0.862 1.672; H 2.131 0.616 0.236; H 1.051 2.002 0.348; C 0.068 -1.558 0.346; H -0.712 -2.173 -0.106; H -0.063 -1.636 1.430; H 1.039 -2.008 0.115; C 0.491 -1.003 -4.003; C 0.122 -1.208 -2.545; N 0.151 0.072 -1.857; C -0.972 0.711 -1.775; C -1.069 2.179 -1.583; H -0.243 -0.373 -4.510; H 1.465 -0.520 -4.087; H 0.533 -1.962 -4.522; H -0.865 -1.685 -2.470; H 0.845 -1.871 -2.072; H -1.905 0.206 -2.062; H -1.148 0.398 0.227; H -1.276 2.612 -2.568; H -0.138 2.596 -1.214; H -1.896 2.441 -0.923"}}, "rates": {"method": "Transition-state theory for this one path, with no tunnelling or recrossing. It's capped where the step or its reverse would outrun the collisions of hard spheres 5 Å across. It's the forward rate alone, in the high-pressure limit, so a small molecule at a reactor's pressure can be far slower, and a surface far faster. The rates aren't checked against measurements, and an error of 10 kJ/mol changes one 8-fold at 300 °C. The methods share their entropies, whose error can be tenfold too, and isn't in the spread.", "200 °C": {"log10_of_the_rate_per_s": {"ωB97M-V": -12.6, "PBE0-D3(BJ)": -12.5, "r²SCAN-D4": -11.5, "ωB97M(2)": -12.8, "CCSD(T)": -12.7}, "spread_across_methods_in_powers_of_ten": 1.3, "in_ωB97M-V": {"set_by": "the saddle", "ΔH_kJ_per_mol": 230, "log10_of_the_prefactor_of_exp(−ΔH/RT)_per_s": 12.8}}, "300 °C": {"log10_of_the_rate_per_s": {"ωB97M-V": -8.0, "PBE0-D3(BJ)": -7.9, "r²SCAN-D4": -7.1, "ωB97M(2)": -8.2, "CCSD(T)": -8.1}, "spread_across_methods_in_powers_of_ten": 1.1, "in_ωB97M-V": {"set_by": "the saddle", "ΔH_kJ_per_mol": 230, "log10_of_the_prefactor_of_exp(−ΔH/RT)_per_s": 13.0}}, "400 °C": {"log10_of_the_rate_per_s": {"ωB97M-V": -4.8, "PBE0-D3(BJ)": -4.7, "r²SCAN-D4": -4.0, "ωB97M(2)": -4.9, "CCSD(T)": -4.9}, "spread_across_methods_in_powers_of_ten": 0.9, "in_ωB97M-V": {"set_by": "the saddle", "ΔH_kJ_per_mol": 230, "log10_of_the_prefactor_of_exp(−ΔH/RT)_per_s": 13.1}}}, "species": [{"species": "BMe2(NEt2)", "name": "(diethylamino)dimethylborane", "formula": "C6H16BN", "spin": "singlet", "starts_relaxed": {"by the learned potential": 32, "by DFT, until clearly higher": 2}, "in_PBE0-D3(BJ)": {"bonds_to_the_centre": [{"ligand": "Me", "count": 2, "distances_Å": {"B–C": 1.583}, "bond_order": 1.0, "relaxed_force_constant_N_per_m": 347, "ligand's_intrinsic_charge_e": -0.16}, {"ligand": "NEt2", "count": 1, "distances_Å": {"B–N": 1.403}, "bond_order": 1.35, "relaxed_force_constant_N_per_m": 617, "ligand's_intrinsic_charge_e": 0.0}], "angles_degrees": {"C–B–C": [118], "C–B–N": [121]}, "centre's_charge_e": {"intrinsic": 0.31, "Bader": 2.05}, "dipole_moment_D": 1.31, "highest_filled_level_eV": -6.83, "orbital_gap_eV": 6.63, "zero_point_energy_kJ_per_mol": 573.0, "entropy_at_298_K_J_per_mol_K": 427, "strongest_harmonic_infrared_bands_[cm⁻¹,km/mol]": [[1342, 96], [1533, 157], [3048, 75], [3126, 130], [3132, 70]], "atoms_Å": "B 0.000 0.000 0.000; C -0.399 0.858 1.269; H -1.142 0.310 1.861; H 0.461 1.001 1.929; H -0.824 1.840 1.057; C 1.173 -1.051 0.152; H 1.146 -1.894 -0.540; H 1.203 -1.454 1.168; H 2.136 -0.546 0.005; C -1.178 -1.826 -2.609; C -0.333 -0.577 -2.425; N -0.670 0.166 -1.222; C -1.771 1.097 -1.406; C -1.327 2.443 -1.953; H -1.015 -2.520 -1.783; H -2.242 -1.584 -2.637; H -0.925 -2.334 -3.541; H 0.723 -0.844 -2.395; H -0.455 0.082 -3.291; H -2.504 0.646 -2.084; H -2.285 1.235 -0.455; H -0.805 2.331 -2.905; H -0.645 2.931 -1.254; H -2.183 3.100 -2.115"}}, {"species": "BHMe2", "name": "dimethylborane", "formula": "C2H7B", "spin": "singlet", "starts_relaxed": {"by the learned potential": 16, "by DFT, until clearly higher": 1}, "in_PBE0-D3(BJ)": {"bonds_to_the_centre": [{"ligand": "H", "count": 1, "distances_Å": {"B–H": 1.204}, "bond_order": 0.96, "relaxed_force_constant_N_per_m": 354, "ligand's_intrinsic_charge_e": 0.0}, {"ligand": "Me", "count": 2, "distances_Å": {"B–C": 1.557}, "bond_order": 1.06, "relaxed_force_constant_N_per_m": 380, "ligand's_intrinsic_charge_e": -0.13}], "angles_degrees": {"C–B–C": [123], "C–B–H": [118]}, "centre's_charge_e": {"intrinsic": 0.25, "Bader": 1.98}, "dipole_moment_D": 0.44, "highest_filled_level_eV": -8.64, "orbital_gap_eV": 8.03, "zero_point_energy_kJ_per_mol": 221.5, "entropy_at_298_K_J_per_mol_K": 289, "strongest_harmonic_infrared_bands_[cm⁻¹,km/mol]": [[982, 35], [1219, 42], [1331, 179], [2558, 161], [3132, 37]], "atoms_Å": "B 0.000 0.000 0.000; H 0.677 -0.490 -0.867; C 0.039 -0.641 1.418; H 0.971 -0.278 1.878; H 0.131 -1.729 1.409; H -0.776 -0.343 2.082; C -0.872 1.241 -0.353; H -1.757 0.836 -0.868; H -1.240 1.805 0.506; H -0.407 1.918 -1.073"}}, {"species": "EtN=CHMe", "name": "N-ethylethanimine", "formula": "C4H9N", "smiles": "CC=NCC", "spin": "singlet"}], "run_times": ["search over shapes, conformers and spins, with the learned potential OrbMol-v2, 3 runs (10 to 24 atoms): 22 to 123 s each on 4 vCPUs (AMD EPYC).", "PBE0-D3(BJ) relaxations and vibrations, in the DFT code (24 atoms): 97 s on 8 vCPUs (AMD EPYC).", "single points in four functionals, with PBE0's charges and bond orders, in the DFT code, 2 runs (24 atoms): 122 to 137 s each on 8 vCPUs (AMD EPYC).", "PBE0-D3(BJ) relaxations and vibrations, in the DFT code, 2 runs (10 to 14 atoms): 12 to 23 s each on 4 vCPUs (AMD EPYC).", "single points in four functionals, with PBE0's charges and bond orders, in the DFT code, 2 runs (10 to 14 atoms): 27 to 47 s each on 4 vCPUs (AMD EPYC).", "CCSD(T) in a triple-zeta basis, and MP2 in a quadruple-zeta one, in the DFT code, 2 runs (24 atoms): 250 to 284 s each on 32 vCPUs (AMD EPYC).", "CCSD(T) in a triple-zeta basis, and MP2 in a quadruple-zeta one, in the DFT code (10 atoms): 8 s on 8 vCPUs (AMD EPYC).", "CCSD(T) in a triple-zeta basis, and MP2 in a quadruple-zeta one, in the DFT code (14 atoms): 19 s on 16 vCPUs (AMD EPYC).", "search for the saddle point, with the learned potential OrbMol-v2 (24 atoms): 382 s on 4 vCPUs (AMD EPYC).", "PBE0-D3(BJ) saddle search and vibrations, in the DFT code (24 atoms): 535 s on 8 vCPUs (Intel Xeon)."]}